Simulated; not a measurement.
{"formula": "Sr2FeO3Cl", "space_group": "P4/nmm", "property": "dielectric response", "method": {"name": "r²SCAN+U (U = 2.5 eV on Fe) finite displacements for the vibrations and the Born charges, by forces and Berry phases, and HSE06 perturbation theory for the electronic permittivity, at 0 K, in its magnetic order and averaged over that order's domains", "program": "dft", "known_error": "In our tests of this method on magnetic insulators in which HSE06 gave a value, most of them with a U, the electronic permittivity was typically 5% from the measured one (12 crystals, whose mean errors reached 10%), and the static one typically 7% (15, many measured at room temperature, whose mean errors reached 21%)."}, "notes": ["Perturbation theory here doesn't take r²SCAN with spin, so the electronic permittivity is HSE06's, on the same structure.", "The indices and the reflectance, at normal incidence, hold well below the gap and above the vibrations, and the polarisability is by Clausius and Mossotti's relation. A single permittivity is a mean over directions, and the single index and the reflectance follow from the mean electronic permittivity. The principal indices are listed lowest first, and the birefringence is their spread.", "Tensors have x along a and y in the plane of a and b, and a Born tensor is that of the atom at its site's listed position, with a row for each direction of the field. An element's sites are numbered in the structure's order.", "The listed frequencies are harmonic, at Γ and transverse, with each degenerate set given once. Stability away from Γ wasn't calculated.", "The remaining notes are on the crystal's structure and ground state.", "In our tests on oxides, the gap in r²SCAN with a U missed measured ones by 0.5 eV on average, and was about as often too wide as too narrow.", "r²SCAN+U can choose the wrong magnetic order, or give one to a crystal that really has none."], "values": {"static_permittivity": 15.0, "electronic_permittivity": 3.86, "ionic_permittivity": 11.1, "refractive_index": 1.97, "principal_refractive_indices": [1.905, 1.995, 1.995], "birefringence": 0.09, "reflectance_below_the_gap": 0.106, "electronic_polarisability_Å3_per_formula_unit": 12.9, "static_permittivity_tensor": [[17.0, 0, 0], [0, 17.0, 0], [0, 0, 11.0]], "electronic_permittivity_tensor": [[3.98, 0, 0], [0, 3.98, 0], [0, 0, 3.63]], "born_charges_e": [{"site": "Sr1", "mean": 2.36, "tensor": [[2.35, 0, 0], [0, 2.35, 0], [0, 0, 2.39]]}, {"site": "Sr2", "mean": 2.5, "tensor": [[2.41, 0, 0], [0, 2.41, 0], [0, 0, 2.68]]}, {"site": "Fe", "mean": 3.44, "tensor": [[3.98, 0, 0], [0, 3.98, 0], [0, 0, 2.38]]}, {"site": "O1", "mean": -2.1, "tensor": [[-1.79, 0, 0], [0, -1.79, 0], [0, 0, -2.71]]}, {"site": "O2", "mean": -2.45, "tensor": [[-2.07, 0, 0], [0, -3.64, 0], [0, 0, -1.62]]}, {"site": "Cl", "mean": -1.32, "tensor": [[-1.23, 0, 0], [0, -1.23, 0], [0, 0, -1.5]]}], "infrared_active_frequencies_cm-1": [88, 121, 147, 174, 179, 217, 223, 303, 411, 529, 636], "permittivity_that_each_adds": [1.56, 1.16, 1.69, 1.75, 0.75, 0.05, 0.13, 3.08, 0.33, 0.45, 0.15], "other_optical_frequencies_cm-1": [57, 99, 103, 161, 184, 187, 192, 221, 245, 262, 263, 303, 457, 529, 641], "highest_polar_longitudinal_frequency_cm-1": 687}, "structure": {"origin_choice": 2, "cell": {"a": 3.931, "c": 14.375}, "sites": [["Sr", "2c", 0.25, 0.25, 0.0958], ["Sr", "2c", 0.25, 0.25, 0.343], ["Fe", "2c", 0.25, 0.25, 0.7937], ["O", "2c", 0.25, 0.25, 0.9256], ["O", "4f", 0.75, 0.25, 0.2297], ["Cl", "2c", 0.25, 0.25, 0.5764]], "relaxed_in": "r²SCAN+U (U = 2.5 eV on Fe)", "starting_structure": "a measured one from the Crystallography Open Database"}, "ground_state": {"method": "r²SCAN+U", "program": "dft", "energy_above_hull_meV_per_atom": 0, "magnetic_order": "antiferromagnetic"}, "notes_on_the_results": {"notes": ["Of the 11.1 that the ions add to the mean permittivity, 3.08 comes from the vibration at 303 cm⁻¹ (kinetic energy 73% O and 26% Fe), 1.75 from that at 174 cm⁻¹ (50% Cl, 38% Sr and 11% O) and 1.69 from that at 147 cm⁻¹ (44% O, 20% Cl, 20% Fe and 16% Sr). The lowest vibration that adds 0.1 or more is at 88 cm⁻¹ (81% Sr and 18% Cl), and adds 1.56. The polar vibrations' mean frequency, weighted by what each adds and taken over inverse squares, is 152 cm⁻¹.", "The lowest optical vibration's kinetic energy is 61% Sr, 18% Fe and 13% O, and the highest one's 85% O and 14% Fe.", "The structure's symmetry forbids piezoelectricity.", "For comparison, the crystal was relaxed again and calculated wholly in PBEsol, with a U of 3.5 eV on Fe. Its volume there is 2.4% smaller. Its gap on the k-mesh is then 2.23 eV. That gives a mean electronic permittivity of 4.74 and a static one of 17.3, with the lowest vibration at 56 cm⁻¹. That relaxation, and any run in PBEsol with phonons or Berry phases, count in this record's times, but not in its values."]}, "run_times": {"this_property": ["r²SCAN+U finite-difference Γ-point phonons with their ground state (28 atoms, 32 k-points, spin-polarised): 3.8 min on 16 vCPUs (AMD EPYC).", "r²SCAN+U single point with Berry-phase polarisation, 19 runs (28 atoms, 72 k-points, spin-polarised): 18 to 55 s each on 16 vCPUs (AMD EPYC), summing to 13 min.", "HSE06 single point (28 atoms, 16 k-points, spin-polarised): 53 s on 16 vCPUs (AMD EPYC).", "HSE06 DFPT permittivity and Born charges with their ground state (28 atoms, 16 k-points, further k-points of its own for the field's response, spin-polarised): 6.2 min on 32 vCPUs (AMD EPYC).", "PBEsol+U single point (28 atoms, 18 k-points, spin-polarised): 13 s on 4 vCPUs (AMD EPYC).", "PBEsol+U single point (28 atoms, 100 k-points, spin-polarised): 14 s on 16 vCPUs (AMD EPYC).", "PBEsol+U relaxation (28 atoms, 18 k-points, spin-polarised, 6 steps): 14 s on 16 vCPUs (AMD EPYC).", "PBEsol+U single point with band energies, 2 runs (28 atoms, 100 k-points, spin-polarised): 21 s (bands at 12 k-points) and 39 s (bands at 39 k-points) on 16 vCPUs (AMD EPYC).", "PBEsol+U DFPT Γ-point phonons, permittivity and Born charges with their ground state (28 atoms, 32 k-points, further k-points of its own for the field's response, spin-polarised): 3.9 min on 16 vCPUs (AMD EPYC).", "Together these used 9.3 vCPU-hours."]}}